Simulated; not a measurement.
{"formula": "BaSr2LaPd", "space_group": "P4/mmm", "property": "Bader charges", "method": {"name": "r²SCAN, with Bader's analysis of the density", "program": "our DFT code", "known_error": "In our tests on over 100 crystals, our DFT code's and VASP's mean charges of an element differed by 0.01 e in the median, and by about 0.3 e at most, in perchlorates, where our DFT code's match a calculation with all the electrons."}, "notes": ["A Bader charge is not an oxidation state: in a salt it's usually smaller, and in an alloy it also counts how the atoms share the space.", "Our own script averages the atoms' charges, and gives any maximum of the density on a bond between two like atoms of a non-metal or metalloid to those atoms.", "Electrons between the atoms, as in an electride, count as an atom's unless the density has a maximum there."], "values": {"mean_charges_e": {"Ba": 0.31, "Sr": 1.07, "La": -0.02, "Pd": -2.42}, "mean_basin_volumes_Å3": {"Ba": 54.4, "Sr": 29.2, "La": 58.0, "Pd": 52.4}}, "structure": {"cell": {"a": 6.266, "c": 5.681}, "sites": [["Ba", "1a", 0, 0, 0], ["Sr", "2e", 0, 0.5, 0.5], ["La", "1c", 0.5, 0.5, 0], ["Pd", "1d", 0.5, 0.5, 0.5]], "relaxed_in": "r²SCAN", "starting_structure": "a calculated one from the Alexandria database"}, "ground_state": {"method": "r²SCAN", "program": "our DFT code", "energy_above_hull_meV_per_atom": 94, "magnetic_order": "none"}, "run_times": {"this_property": ["Our DFT code, r²SCAN single point with Bader charges (5 atoms, 384 k-points): 10 s on 4 vCPUs (AMD EPYC)."]}}